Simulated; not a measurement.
{"formula": "Pd2Pt6Sn", "space_group": "P4_2/mnm", "property": "relaxed structure and formation energy", "method": {"name": "r²SCAN", "program": "our DFT code", "known_error": "On alloys and other crystals with few anions or none in our tests, it missed measured formation enthalpies by 0.05 eV per atom and volumes by 1.5% on average. Its competing phases and elements may have used any of our builds. Put on one zero, their energies agreed within 0.13 meV per atom in nine of ten, but about one magnetic run in fifty ended in another state."}, "notes": ["A learned potential took the relaxation's first steps, and DFT finished it. No distortion of lower symmetry was looked for, except any that an order of spins or orbitals brings, so the crystal may be unstable against one.", "The values with spin–orbit coupling rest on a further run, with no atom moved. All the others leave it out. In our tests on six compounds, our DFT code and VASP differed by 0.01 eV per atom on average in the coupling's effect on the formation energy.", "The hull is built from a list of measured and predicted phases of these elements, in the same method. Most of those were relaxed by a learned potential and then loosely by DFT, which in a few left the potential's cell as it was.", "In our tests the cohesive energies of 22 transition metals missed by 0.4 eV per atom on average, and a compound carries its elements' errors in proportion.", "The states at the Fermi level are averaged over about 0.1 eV.", "A label such as Pt1 counts that element's sites, in the structure's order.", "The formation energy is relative to fcc Pd (ferromagnetic in r²SCAN, unlike the real metal; the moments lower that metal by about 10 meV per Pd atom), fcc Pt and grey Sn.", "Our list of phases has no other structure of this formula, so none was compared.", "r²SCAN puts grey tin, the reference for Sn, about 0.1 eV per atom too far below white tin, the metal (against the real difference in Mehl et al., arXiv:2010.07168). So a metal's formation energy can be about 0.1 eV too high for each Sn atom, as our fit to measured intermetallics also finds, with a wide scatter. That changes its energy above the hull only where elemental Sn is a competing phase."], "structure": {"cell": {"a": 8.42, "c": 3.953}, "sites": [["Pd", "4f", 0.3368, 0.3368, 0], ["Pt", "4g", 0.3305, 0.6695, 0], ["Pt", "8i", 0.0044, 0.3341, 0], ["Sn", "2a", 0, 0, 0]], "relaxed_in": "r²SCAN", "before_relaxation": {"source": "a calculated one from the Alexandria database", "space_group": "P4_2/mnm", "cell": {"a": 8.461, "c": 4.015}, "sites": [["Pd", "4f", 0.3366, 0.3366, 0], ["Pt", "4g", 0.3295, 0.6705, 0], ["Pt", "8i", 0.0042, 0.334, 0], ["Sn", "2a", 0, 0, 0]]}}, "values": {"formation_energy_eV_per_atom": -0.215, "energy_above_hull_meV_per_atom": 0, "cohesive_energy_eV_per_atom": 5.28, "band_gap_eV": 0.0, "states_at_fermi_level_per_eV_per_atom": 0.92, "unenhanced_sommerfeld_coefficient_mJ_per_K2_per_mol_of_atoms": 2.17, "density_g_per_cm3": 17.8, "volume_Å3_per_atom": 15.57, "magnetic_order": "none", "formation_energy_with_spin_orbit_eV_per_atom": -0.199, "band_gap_with_spin_orbit_eV": 0.0, "states_at_fermi_level_with_spin_orbit_per_eV_per_atom": 0.87, "dimensions_of_bonding": 3, "is_polar": false, "nearest_neighbours_Å": {"Pd–Sn": 2.77, "Pt–Pt": 2.79}, "neighbours": {"Pd": "2 Sn at 2.77 Å and 10 Pt (4 at 2.80, 2 at 2.81 and 4 at 2.82 Å) [cuboctahedron]", "Pt1": "6 Pt (4 at 2.79 and 2 at 2.82 Å), 4 Pd (2 at 2.80 and 2 at 2.81 Å) and 2 Sn at 2.82 Å [cuboctahedron]", "Pt2": "8 Pt (7 at 2.79 and 1 at 2.82 Å), 3 Pd (1 at 2.80 and 2 at 2.82 Å) and 1 Sn at 2.81 Å [cuboctahedron]", "Sn": "4 Pd at 2.77 Å and 8 Pt (4 at 2.81 and 4 at 2.82 Å) [cuboctahedron]"}, "shortest_distances_of_other_pairs_Å": {"Pd–Pd": 3.89, "Sn–Sn": 3.95}, "lowest_mixture_of_other_formulas": [{"formula": "Pt", "share_of_atoms": 0.37}, {"formula": "Pd4Pt4Sn", "space_group": "I4/mmm", "share_of_atoms": 0.333, "formation_energy_eV_per_atom": -0.242, "structure_is_from": "Alexandria"}, {"formula": "Pt2PdSn", "space_group": "P4/mmm", "share_of_atoms": 0.296, "formation_energy_eV_per_atom": -0.448, "structure_is_from": "OQMD"}], "energy_above_that_mixture_meV_per_atom": -1}, "notes_on_the_results": {"notes": ["The relaxed crystal is itself among the listed phases, one from Alexandria.", "No lower state came from starting with parallel or opposed spins."]}, "run_times": {"relaxation_and_ground_state": ["The learned potential PET-MAD, first guess at the structure, which DFT may not use (18 atoms): 10 s on 4 vCPUs (Intel Xeon).", "Our DFT code, r²SCAN single point, 9 runs (18 atoms): from 12 s (108 k-points, light settings) to 46 s (108 k-points, spin-polarised, light settings) on 4 vCPUs, summing to 3.7 min.", "Our DFT code, r²SCAN single point, 9 runs (18 atoms): from 7 s to 33 s (both of those: 108 k-points, spin-polarised, light settings) on 16 vCPUs, summing to 3.3 min.", "Our DFT code, r²SCAN relaxation, 2 runs (18 atoms, 5 steps): 16 s (160 k-points) and 30 s (350 k-points) on 16 vCPUs (Intel Xeon).", "Our DFT code, r²SCAN single point with band energies (18 atoms, 160 k-points, bands at 103 k-points): 10 s on 16 vCPUs (AMD EPYC).", "Our DFT code, r²SCAN single point with density of states (18 atoms, 64 k-points, 512-point k-mesh for the density of states): 20 s on 16 vCPUs (Intel Xeon).", "Our DFT code, r²SCAN+SOC single point with density of states (18 atoms, 64 k-points, 512-point k-mesh for the density of states): 66 s on 16 vCPUs (Intel Xeon).", "Together these used 1.8 vCPU-hours."]}}